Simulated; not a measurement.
{"material": "amorphous Zr₀.₇Si₀.₃O₁.₇₁N₀.₁₉ on 4H-SiC", "family": "amorphous insulators on GaN and silicon carbide", "design": {"channel": "4H-SiC", "host": "Zr", "guest": "Si", "share": 0.3, "nitrogen": 0.1}, "what": "one cell of amorphous Zr₀.₇Si₀.₃O₁.₇₁N₀.₁₉", "formula": "Zr25N6O63Si11", "method": "Quenched from the melt with the learned potential PET-MAD, which also gave the vibrations, and relaxed with its cell in r²SCAN (our DFT code). The gap with vibrations is from one snapshot, so its difference from the gap at rest is noisy. A gap is at Γ. It passes over one filled level for every 20 anions, and up to as many empty ones that are spread over fewer than ten atoms. The optical permittivity is from r²SCAN in VASP.", "check_against_measurements": {"summary": "Barriers for holes were compared with 18 photoemission values from three groups, mostly of simple oxides on GaN. A change of insulator within one group's values was 0.63 eV off, against 1.03 eV for predicting no change, but among the metal oxides alone it was hardly better than predicting no change. Barriers for electrons failed the same check (1.6 eV off, no better than no change), and oxynitrides, the interface's own dipole and the other properties are unchecked.", "properties": {"barrier for holes": {"bar": "missed, with an error in a change of 0.63 eV, where 0.5 was allowed and predicting no change gives 1.03", "least_change_taken_as_resolved": "0.65 eV"}}, "failed": {"barrier for electrons": "an error in a change of 1.63 eV, against a bar of 0.50 and 1.60 for predicting no change"}}, "known_limit": "Against 12 measured cases on GaN and SiC, ten of this method's conduction edges were within about 0.8 eV, as often high as low. MgO's was about 3 eV too low, and that of an oxide of Al and Ti 1.5 eV too high. So a change in the barrier for electrons between insulators was no better than predicting none.", "caveats": ["By our own rule, a cell is partly crystallised if its cations' strongest Bragg peak is over half a perfect crystal's. Glassy ones have 0.15 to 0.4 of it, and some lie between.", "The hybrid's gaps of these glasses can miss those of real films by about 2 eV either way. Silica's is 9.9 eV against a measured 8.9 (Afanas'ev and Stesmans, 2000), and MgO's barriers on GaN are 2.3 eV for holes and 0.1 for electrons, against a measured 1.2 and 2.8 (Supardan and colleagues, 2019)."], "quench_ps": 13.8, "partly_crystallised": false, "density_g_cm3": 4.354, "optical_permittivity_zz": 3.835, "gap_ev": {"r2scan": 3.782, "hse06": 4.751, "dielectric_dependent_pbe0": 5.611, "dielectric_dependent_pbe0_with_vibrations": 5.723}, "cations": {"Si": {"anions_around": 4.0, "median_bond_angstrom": 1.639}, "Zr": {"anions_around": 6.16, "median_bond_angstrom": 2.121}}, "largest_force_left_ev_angstrom": 0.041, "structure_from_learned_potential": {"lattice_angstrom": [[11.244, 0.0, 0.0], [0.0, 11.244, 0.0], [0.0, 0.0, 11.244]], "sites_fractional": [["O", 0.2253, 0.1833, 0.3761], ["O", 0.446, 0.3412, 0.9555], ["O", 0.7959, 0.0464, 0.1496], ["O", 0.5001, 0.2745, 0.7403], ["O", 0.2458, 0.3292, 0.1986], ["O", 0.4291, 0.5722, 0.9704], ["Zr", 0.5652, 0.1478, 0.627], ["Zr", 0.721, 0.6763, 0.3706], ["Zr", 0.5558, 0.6162, 0.116], ["Si", 0.2567, 0.0381, 0.9601], ["Si", 0.9872, 0.7937, 0.9868], ["Si", 0.588, 0.5253, 0.5986], ["Zr", 0.8007, 0.4378, 0.2532], ["N", 0.6707, 0.5545, 0.2494], ["O", 0.6239, 0.0158, 0.3171], ["O", 0.7797, 0.5797, 0.7877], ["Zr", 0.7545, 0.8937, 0.0629], ["N", 0.6418, 0.9569, 0.5529], ["O", 0.9942, 0.747, 0.282], ["Zr", 0.6368, 0.1522, 0.1788], ["O", 0.4227, 0.7527, 0.1365], ["O", 0.2234, 0.0987, 0.0841], ["Zr", 0.5852, 0.4211, 0.8743], ["Si", 0.0347, 0.9347, 0.606], ["O", 0.7572, 0.258, 0.2684], ["O", 0.0052, 0.4867, 0.9172], ["O", 0.2407, 0.6658, 0.8246], ["O", 0.1054, 0.8416, 0.6916], ["O", 0.4061, 0.9742, 0.5432], ["Zr", 0.0398, 0.3655, 0.0395], ["Zr", 0.3082, 0.7184, 0.9885], ["Zr", 0.1132, 0.6403, 0.2126], ["O", 0.3149, 0.9077, 0.9814], ["Zr", 0.9002, 0.2062, 0.5791], ["O", 0.5939, 0.3891, 0.5607], ["O", 0.6639, 0.535, 0.9901], ["N", 0.7972, 0.8497, 0.3726], ["O", 0.5344, 0.803, 0.4043], ["Zr", 0.3431, 0.4321, 0.0802], ["O", 0.2043, 0.3355, 0.9539], ["O", 0.3712, 0.1024, 0.8941], ["N", 0.8557, 0.5526, 0.388], ["O", 0.2805, 0.2273, 0.6548], ["Zr", 0.4996, 0.8845, 0.2391], ["O", 0.1117, 0.7669, 0.0563], ["O", 0.7846, 0.7936, 0.6893], ["O", 0.8641, 0.4448, 0.0867], ["Si", 0.5117, 0.8727, 0.535], ["O", 0.6539, 0.7804, 0.1688], ["O", 0.6966, 0.6174, 0.5653], ["Si", 0.7824, 0.2299, 0.9257], ["O", 0.5599, 0.0238, 0.7614], ["O", 0.9363, 0.927, 0.971], ["Zr", 0.1193, 0.3333, 0.3318], ["O", 0.2299, 0.5766, 0.0845], ["O", 0.4738, 0.2162, 0.1886], ["O", 0.0529, 0.4732, 0.2144], ["N", 0.9209, 0.0024, 0.68], ["O", 0.2748, 0.4217, 0.452], ["O", 0.7897, 0.0984, 0.8627], ["Zr", 0.9801, 0.0912, 0.8351], ["O", 0.4533, 0.4958, 0.1934], ["O", 0.9923, 0.234, 0.4165], ["O", 0.3421, 0.4436, 0.7349], ["O", 0.6798, 0.2318, 0.0258], ["O", 0.8195, 0.0812, 0.4345], ["Zr", 0.4022, 0.3691, 0.5759], ["Zr", 0.2839, 0.1024, 0.5255], ["Zr", 0.743, 0.9601, 0.7275], ["Zr", 0.0874, 0.6753, 0.7223], ["O", 0.995, 0.9787, 0.2893], ["O", 0.4488, 0.208, 0.4996], ["Si", 0.9299, 0.5066, 0.5106], ["Zr", 0.9118, 0.1318, 0.2749], ["O", 0.454, 0.5581, 0.5524], ["Si", 0.8059, 0.6553, 0.6704], ["O", 0.9973, 0.2249, 0.7243], ["Si", 0.7213, 0.973, 0.4216], ["O", 0.5643, 0.9841, 0.0813], ["O", 0.2216, 0.6168, 0.597], ["O", 0.0051, 0.8564, 0.4897], ["Si", 0.9486, 0.86, 0.3576], ["O", 0.1271, 0.0378, 0.5666], ["O", 0.0709, 0.4802, 0.4657], ["Zr", 0.4981, 0.9403, 0.9064], ["N", 0.9414, 0.6142, 0.6171], ["O", 0.7424, 0.3419, 0.8442], ["O", 0.8685, 0.7293, 0.0518], ["O", 0.4467, 0.7738, 0.8636], ["O", 0.735, 0.164, 0.6409], ["O", 0.2167, 0.6304, 0.3552], ["Zr", 0.3938, 0.6419, 0.7222], ["O", 0.5594, 0.5458, 0.7425], ["O", 0.9822, 0.7134, 0.8658], ["O", 0.8755, 0.3826, 0.5594], ["Zr", 0.8515, 0.5681, 0.9482], ["Zr", 0.3239, 0.2811, 0.827], ["Si", 0.2048, 0.5484, 0.4716], ["O", 0.3671, 0.989, 0.2794], ["O", 0.9256, 0.2364, 0.9644], ["O", 0.0204, 0.2493, 0.1933], ["O", 0.6806, 0.8849, 0.9016], ["O", 0.1475, 0.0485, 0.8703], ["O", 0.4728, 0.7749, 0.6322], ["Zr", 0.3167, 0.1503, 0.2219]]}, "structure_after_r2scan": {"lattice_angstrom": [[11.258, -0.07, -0.09], [-0.07, 10.941, -0.131], [-0.09, -0.131, 11.401]], "sites_fractional": [["O", 0.2235, 0.1809, 0.3728], ["O", 0.4391, 0.3275, 0.9608], ["O", 0.7864, 0.0558, 0.1396], ["O", 0.4989, 0.274, 0.7519], ["O", 0.2275, 0.3271, 0.1904], ["O", 0.4295, 0.5606, 0.9783], ["Zr", 0.5771, 0.1659, 0.6266], ["Zr", 0.718, 0.6682, 0.3982], ["Zr", 0.561, 0.6148, 0.1197], ["Si", 0.2553, 0.0258, 0.9528], ["Si", 0.9962, 0.7984, 0.9861], ["Si", 0.5979, 0.5022, 0.6173], ["Zr", 0.8088, 0.4423, 0.2572], ["N", 0.6802, 0.5663, 0.2564], ["O", 0.621, 0.0245, 0.3072], ["O", 0.785, 0.6134, 0.8037], ["Zr", 0.76, 0.8968, 0.0465], ["N", 0.6244, 0.9716, 0.5427], ["O", 0.9813, 0.7407, 0.2789], ["Zr", 0.6252, 0.1581, 0.1647], ["O", 0.4211, 0.7455, 0.1379], ["O", 0.2188, 0.0906, 0.0743], ["Zr", 0.5833, 0.402, 0.8894], ["Si", 0.0303, 0.9412, 0.5974], ["O", 0.7464, 0.2637, 0.2624], ["O", 0.0138, 0.4991, 0.9411], ["O", 0.2506, 0.665, 0.8216], ["O", 0.1287, 0.8583, 0.6626], ["O", 0.3775, 0.9514, 0.5244], ["Zr", 0.0521, 0.3685, 0.0534], ["Zr", 0.3097, 0.7055, 0.9903], ["Zr", 0.1143, 0.6478, 0.2142], ["O", 0.321, 0.8977, 0.9751], ["Zr", 0.9196, 0.1975, 0.586], ["O", 0.5971, 0.3623, 0.5724], ["O", 0.6625, 0.5287, 0.9982], ["N", 0.7826, 0.8474, 0.3713], ["O", 0.5289, 0.802, 0.397], ["Zr", 0.3485, 0.421, 0.0897], ["O", 0.2016, 0.3278, 0.9508], ["O", 0.3642, 0.0955, 0.8849], ["N", 0.8543, 0.5467, 0.4063], ["O", 0.2737, 0.2231, 0.6527], ["Zr", 0.5036, 0.8834, 0.2316], ["O", 0.1161, 0.7682, 0.0627], ["O", 0.7751, 0.8, 0.6601], ["O", 0.8647, 0.4332, 0.0923], ["Si", 0.5004, 0.8727, 0.5262], ["O", 0.6508, 0.7889, 0.1403], ["O", 0.7058, 0.5936, 0.5828], ["Si", 0.7917, 0.238, 0.9295], ["O", 0.5594, 0.0319, 0.755], ["O", 0.9402, 0.935, 0.9846], ["Zr", 0.1147, 0.3345, 0.3368], ["O", 0.2283, 0.5657, 0.0899], ["O", 0.4597, 0.2245, 0.1802], ["O", 0.046, 0.4793, 0.2266], ["N", 0.9231, 0.999, 0.6863], ["O", 0.2767, 0.426, 0.4479], ["O", 0.7925, 0.1039, 0.8636], ["Zr", 0.984, 0.0903, 0.8422], ["O", 0.4601, 0.4922, 0.1996], ["O", 0.985, 0.2439, 0.415], ["O", 0.339, 0.4417, 0.7329], ["O", 0.673, 0.2443, 0.0123], ["O", 0.814, 0.0846, 0.4345], ["Zr", 0.3914, 0.3651, 0.5766], ["Zr", 0.2732, 0.0947, 0.5221], ["Zr", 0.7385, 0.9669, 0.7206], ["Zr", 0.103, 0.6935, 0.7166], ["O", 0.9789, 0.9772, 0.2848], ["O", 0.4382, 0.197, 0.5069], ["Si", 0.9359, 0.5055, 0.5247], ["Zr", 0.898, 0.135, 0.2748], ["O", 0.4703, 0.5441, 0.5615], ["Si", 0.8121, 0.6617, 0.6775], ["O", 0.0099, 0.2255, 0.7361], ["Si", 0.7101, 0.9785, 0.4173], ["O", 0.5577, 0.9948, 0.069], ["O", 0.2374, 0.624, 0.5958], ["O", 0.9931, 0.8575, 0.4839], ["Si", 0.9337, 0.8572, 0.3535], ["O", 0.0942, 0.0656, 0.5493], ["O", 0.075, 0.4862, 0.4727], ["Zr", 0.4994, 0.9423, 0.8969], ["N", 0.9482, 0.6192, 0.6296], ["O", 0.763, 0.3614, 0.8559], ["O", 0.8755, 0.725, 0.0349], ["O", 0.458, 0.7634, 0.863], ["O", 0.7492, 0.1623, 0.647], ["O", 0.2155, 0.6418, 0.3589], ["Zr", 0.4058, 0.6418, 0.7246], ["O", 0.5669, 0.5282, 0.7559], ["O", 0.013, 0.7474, 0.8543], ["O", 0.8905, 0.3791, 0.5792], ["Zr", 0.8473, 0.5494, 0.9523], ["Zr", 0.3176, 0.2776, 0.8261], ["Si", 0.2085, 0.5571, 0.4717], ["O", 0.3661, 0.9839, 0.2637], ["O", 0.933, 0.237, 0.9716], ["O", 0.0126, 0.2486, 0.1988], ["O", 0.6829, 0.8904, 0.8879], ["O", 0.1449, 0.0227, 0.8638], ["O", 0.481, 0.7757, 0.6292], ["Zr", 0.3071, 0.145, 0.2161]]}, "run_times": ["r²SCAN and HSE06 on the channel's crystal in our DFT code (8 atoms): 8 s on 16 vCPUs (Intel Xeon).", "melt, quench and vibrations of the glass with PET-MAD, 6 runs (105 atoms): 953 to 1,936 s each on 4 vCPUs (AMD EPYC, Intel Xeon).", "r²SCAN relaxation of the glass in our DFT code, 6 runs (105 atoms): 197 to 907 s each on 16 vCPUs (AMD EPYC, Intel Xeon).", "levels of the glass in our DFT code, once with HSE06 and twice with dielectric-dependent PBE0, 6 runs (105 atoms): 199 to 550 s each on 16 vCPUs (AMD EPYC, Intel Xeon).", "melt and quench of the insulator on the channel with PET-MAD, 10 runs (278 atoms): 1,479 to 4,851 s each on 16 vCPUs (AMD EPYC).", "r²SCAN relaxation of the stack in our DFT code, 10 runs (374 atoms): 189 to 527 s each on 16 vCPUs (AMD EPYC, Intel Xeon)."]}